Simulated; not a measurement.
{"formula": "Hf2AgZn3", "space_group": "Fmmm", "property": "relaxed structure and formation energy", "method": {"name": "r²SCAN", "program": "dft", "known_error": "On alloys and other crystals with few anions or none in our tests, it missed measured formation enthalpies by 0.05 eV per atom and volumes by 1.5% on average. Its competing phases and elements may have used any of our builds. Put on one zero, their energies agreed within 0.13 meV per atom in nine of ten, but about one magnetic run in fifty ended in another state."}, "notes": ["A learned potential took the relaxation's first steps, and DFT finished it. No distortion of lower symmetry was looked for, except any that an order of spins or orbitals brings, so the crystal may be unstable against one.", "The values with spin–orbit coupling rest on a further run, with no atom moved. All the others leave it out.", "The hull is built from a list of measured and predicted phases of these elements, in the same method. Most of those were relaxed by a learned potential and then loosely by DFT, which in a few left the potential's cell as it was.", "In our tests the cohesive energies of 22 transition metals missed by 0.4 eV per atom on average, and a compound carries its elements' errors in proportion.", "The states at the Fermi level are averaged over about 0.1 eV.", "A label such as Hf1 counts that element's sites, in the structure's order.", "The formation energy is relative to hcp Hf, fcc Ag and hcp Zn.", "Our list of phases has no other structure of this formula, so none was compared."], "values": {"formation_energy_eV_per_atom": -0.162, "energy_above_hull_meV_per_atom": 72, "cohesive_energy_eV_per_atom": 3.5, "band_gap_eV": 0.0, "states_at_fermi_level_per_eV_per_atom": 0.69, "unenhanced_sommerfeld_coefficient_mJ_per_K2_per_mol_of_atoms": 1.62, "density_g_per_cm3": 10.72, "volume_Å3_per_atom": 17.07, "magnetic_order": "none", "formation_energy_with_spin_orbit_eV_per_atom": -0.161, "band_gap_with_spin_orbit_eV": 0.0, "states_at_fermi_level_with_spin_orbit_per_eV_per_atom": 0.69, "dimensions_of_bonding": 3, "is_polar": false, "nearest_neighbours_Å": {"Zn–Zn": 2.5, "Ag–Zn": 2.59, "Hf–Zn": 2.93, "Hf–Ag": 2.96}, "neighbours": {"Hf1": "4 Ag at 2.96 Å, 8 Zn at 2.99 Å and 2 Hf at 3.04 Å", "Hf2": "10 Zn (6 at 2.93 and 4 at 2.98 Å), 2 Ag at 2.97 Å and 2 Hf at 3.04 and 3.05 Å", "Ag": "5 Zn (3 at 2.59 and 2 at 3.05 Å) and 6 Hf (4 at 2.96 and 2 at 2.97 Å)", "Zn1": "2 Zn at 2.50 Å, 3 Ag (1 at 2.59 and 2 at 3.05 Å) and 6 Hf (2 at 2.93 and 4 at 2.99 Å)", "Zn2": "4 Zn (2 at 2.50 and 2 at 3.05 Å), 1 Ag at 2.59 Å and 6 Hf (2 at 2.93, 2 at 2.98 and 2 at 2.99 Å)"}, "shortest_distances_of_other_pairs_Å": {"Ag–Ag": 3.97}, "lowest_mixture_of_other_formulas": [{"formula": "HfZn2", "space_group": "Fd-3m", "share_of_atoms": 0.75, "formation_energy_eV_per_atom": -0.288, "structure_is_from": "the Materials Project"}, {"formula": "HfAg", "space_group": "P4/nmm", "share_of_atoms": 0.167, "formation_energy_eV_per_atom": -0.11, "structure_is_from": "the Materials Project"}, {"formula": "Ag", "share_of_atoms": 0.083}], "energy_above_that_mixture_meV_per_atom": 72}, "structure": {"cell": {"a": 6.09, "b": 8.811, "c": 15.271}, "sites": [["Hf", "8f", 0.25, 0.25, 0.25], ["Hf", "8g", 0.2499, 0, 0], ["Ag", "8i", 0, 0, 0.1667], ["Zn", "8i", 0, 0, 0.3364], ["Zn", "16m", 0, 0.246, 0.4182]], "relaxed_in": "r²SCAN", "before_relaxation": {"source": "a calculated one from the Alexandria database", "space_group": "Fmmm", "cell": {"a": 5.997, "b": 8.994, "c": 15.535}, "sites": [["Hf", "8f", 0.25, 0.25, 0.25], ["Hf", "8g", 0.2499, 0, 0], ["Ag", "8i", 0, 0, 0.1666], ["Zn", "8i", 0, 0, 0.336], ["Zn", "16m", 0, 0.246, 0.418]]}}, "notes_on_the_results": {"notes": ["No lower state came from starting with parallel or opposed spins."]}, "run_times": {"relaxation_and_ground_state": ["The learned potential PET-MAD, first guess at the structure, which DFT may not use (12 atoms): 11 s on 4 vCPUs (Intel Xeon).", "r²SCAN single point, 8 runs (12 atoms): from 23 s (192 k-points, light settings) to 79 s (189 k-points, spin-polarised, light settings) on 4 vCPUs (Intel Xeon), summing to 5.4 min.", "r²SCAN single point, 5 runs: from 11 s (12 atoms, 504 k-points) to 57 s (24 atoms, 96 k-points, spin-polarised, light settings) on 16 vCPUs (AMD EPYC), summing to 2.5 min.", "r²SCAN relaxation, 2 runs (12 atoms): 13 s (180 k-points, 5 steps) and 15 s (504 k-points, 4 steps) on 16 vCPUs (AMD EPYC).", "r²SCAN single point with band energies (12 atoms, 240 k-points, bands at 195 k-points): 17 s on 16 vCPUs (AMD EPYC).", "r²SCAN single point with density of states (12 atoms, 96 k-points, 768-point k-mesh for the density of states): 11 s on 16 vCPUs (AMD EPYC).", "r²SCAN+SOC single point with density of states (12 atoms, 96 k-points, 768-point k-mesh for the density of states): 63 s on 16 vCPUs (Intel Xeon).", "Together these used 94 vCPU-minutes."]}}